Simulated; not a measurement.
{"formula": "BeAl2O4", "space_group": "Pnma", "property": "relaxed structure and ground state", "method": {"name": "PBE", "program": "dft", "in_general": "The crystal is relaxed with density functional theory in a plane-wave PAW code, using PBE, a GGA functional, with spin. DFT starts from a learned potential's guess (PET-MAD or PET-OMat) where that lies near the starting structure, and from the starting structure too where the guess goes far. A few collinear magnetic orders are tried wherever a moment survives, and the relaxation keeps the starting symmetry unless such an order lowers it. All this is at 0 K, for perfectly ordered crystals, without zero-point energy, spin–orbit coupling, a Hubbard U or long-range dispersion forces."}, "structure": {"cell": {"a": 9.502, "b": 5.529, "c": 4.463}, "sites": [["Be", "4c", 0.0923, 0.25, 0.4328], ["Al", "4a", 0, 0, 0], ["Al", "4c", 0.2727, 0.25, 0.995], ["O", "4c", 0.0904, 0.25, 0.7866], ["O", "4c", 0.4335, 0.25, 0.2407], ["O", "8d", 0.1631, 0.0162, 0.2574]], "relaxed_in": "PBE", "starting_structure": "a measured one from the Crystallography Open Database", "before_relaxation": {"space_group": "Pnma", "cell": {"a": 9.396, "b": 5.471, "c": 4.424}, "sites": [["Be", "4c", 0.0929, 0.25, 0.4333], ["Al", "4a", 0, 0, 0], ["Al", "4c", 0.2731, 0.25, 0.9949], ["O", "4c", 0.0901, 0.25, 0.7874], ["O", "4c", 0.433, 0.25, 0.2422], ["O", "8d", 0.1631, 0.0154, 0.2568]]}}, "values": {"volume_Å3_per_atom": 8.37, "density_g_per_cm3": 3.6, "formation_energy_eV_per_atom": -2.928, "band_gap_eV": 6.12, "least_direct_gap_eV": 6.12, "magnetic_order": "none"}, "measured": ["Measured at 298 K: a = 9.396 Å, b = 5.471 Å and c = 4.424 Å (Hazen and Finger, Physics and Chemistry of Minerals, 1987; COD 9005861). The relaxed volume is 3.1% larger. In the measured cell, the relaxed fractional coordinates put every atom within 0.01 Å of its measured place."], "notes_on_the_results": {"notes": ["Relaxed BeAl₂O₄: space group Pnma, 28 atoms in the primitive cell, 8.37 Å³ per atom, 3.60 g/cm³", "Neighbours: Be has 4 O (1 at 1.58, 2 at 1.65 and 1 at 1.70 Å) [BeO₄ tetrahedron, angles 98 to 119°]. Al1 has 6 O (2 at 1.89, 2 at 1.91 and 2 at 1.93 Å) [AlO₆ octahedron, angles 83 to 97°]. Al2 has 6 O at 1.88 to 2.03 Å [AlO₆ octahedron, angles 79 to 101°]. O1 has 1 Be at 1.58 Å and 3 Al (2 at 1.89 and 1 at 1.97 Å). O2 has 1 Be at 1.70 Å and 3 Al (1 at 1.88 and 2 at 1.91 Å). O3 has 1 Be at 1.65 Å and 3 Al (1 at 1.91, 1 at 1.93 and 1 at 2.03 Å). The shortest Be–Al distance is 2.53 Å, Al–Al 2.76 Å and Be–Be 3.33 Å.", "Formation energy: −2.928 eV per atom, from hcp Be (space group P6_3/mmc), fcc Al (space group Fm-3m) and O₂ molecules.", "Magnetism: no moments survive from a start with parallel spins.", "Band gap (PBE): 6.12 eV, direct, at Γ."]}, "run_times": {"this_calculation": ["PBE single point, 2 runs (28 atoms): 20 s (48 k-points, spin-polarised) and 22 s (168 k-points) on 4 vCPUs (Intel Xeon).", "PBE relaxation (28 atoms, 48 k-points, 5 steps): 34 s on 4 vCPUs (Intel Xeon).", "PBE single point with band energies (28 atoms, 48 k-points, bands at 86 k-points): 7 s on 16 vCPUs (Intel Xeon).", "PBE single point with band energies (28 atoms, 48 k-points, bands at 4 k-points): 14 s on 4 vCPUs (Intel Xeon).", "Together these used 7.9 vCPU-minutes."]}}